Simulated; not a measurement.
{"material": "amorphous Si₉₃Y₇ oxide", "family": "silicate glasses and oxynitrides", "design": {"base": "Si", "second": "Y", "second_percent": 7, "third": null, "third_percent": 0, "fourth": null, "fourth_percent": 0, "nitrogen": 0}, "nominal_atomic_percent": {"O": 66.27, "Si": 31.37, "Y": 2.36}, "method": "One cell of this glass, which learned potentials quenched from the melt and DFT then relaxed. One cell's values scatter about the glass's. Springs kept the hot anions from pairing. So fast a quench leaves more disorder than a real glass has, and the composition may really crystallise or unmix. VASP then calculated the cells in r²SCAN+rVV10 at one k-point, without spin. A cell counts as relaxed if no force is over 0.15 eV/Å. A learned potential proposes how the ions follow a strain or a field, and directions in which it slides are pinned. That can leave one cell's modulus a fifth too high. The moduli are Voigt's averages, an upper bound. Neighbours are counted within 1.32 times the cation's usual distance to its three nearest anions, and their means are over the cations. The mean bond length averages each kind of bond's median. The formation energy is from the elements' crystals and molecules, whose runs had their own cutoff and k-meshes, with no correction. The electrons' responses are plain r²SCAN's. The spectrum is of independent electrons on a finer mesh, with the empty bands raised by HSE06's shift. Tauc's line is fitted where α is 30,000 to 200,000 per cm, and no gap is given where it ends well below the cells' lowest transitions. The index is at 633 nm, from ε∞ in a finite field, with that spectrum's dispersion.", "check_against_measurements": {"summary": "Against measurements on dense films and bulk glasses of oxides and oxynitrides, this method's mean error, and its root-mean-square error in a change, were: density 1% low and 5% (45 cases); Young's modulus 18% low and 21% (29 cases); index 1% high and 3% (34 cases); dielectric constant κ 3% low and 37% (76 cases); Tauc gap 13% low and 23% (31 cases, and 1 with no value). Over amorphous materials of all sorts, they were 1% high and 2% for 50 bond lengths, and 1% high and 13% for 53 coordination numbers. No formation energy or thermal conductivity was compared.", "properties": {"density": {"bar": "met", "least_change_taken_as_resolved": "12%"}, "Young's modulus": {"bar": "missed, with an error in a change of 21% (23% among films), against a bar of 11% and 64% for predicting no change", "least_change_taken_as_resolved": "26%"}, "refractive index": {"bar": "missed, with an error in a change of 4.1% among films, against a bar of 3.5% and 19% for predicting no change", "least_change_taken_as_resolved": "7%"}, "dielectric constant κ": {"bar": "missed, with an error in a change of 37% (45% among films), against a bar of 15% and 90% for predicting no change", "least_change_taken_as_resolved": "57%"}, "Tauc gap": {"bar": "missed, with an error in a change of 23%, against a bar of 9% and 39% for predicting no change", "least_change_taken_as_resolved": "26%"}, "mean bond length": {"bar": "missed, with an error in a change of 2.7% among films, against a bar of 2% and 22% for predicting no change", "least_change_taken_as_resolved": "4%"}, "mean coordination number": {"bar": "missed, with an error in a change of 13% (15% among films), against a bar of 10% and 69% for predicting no change", "least_change_taken_as_resolved": "17%"}}}, "atoms_in_the_cell": {"O": 66, "Si": 30, "Y": 4}, "density_g_per_cm3": 2.442, "youngs_modulus_gpa": 59.232, "mean_coordination": 4.235, "mean_bond_length_angstrom": 1.732, "formation_energy_ev_per_atom": -3.031, "static_dielectric_constant": 4.676, "refractive_index": 1.501, "tauc_gap_ev": 6.556, "bulk_modulus_gpa": 46.919, "shear_modulus_gpa": 22.966, "electronic_dielectric_constant": 2.225, "hse06_gap_between_levels_at_gamma_ev": 6.193, "failures": [], "structure_from_the_learned_potential": {"cubic_cell_side_angstrom": 11.548, "positions_angstrom": {"O": [[5.964, 2.392, 6.872], [3.825, 7.615, 11.063], [6.433, 4.529, 1.801], [6.981, 5.547, 5.014], [3.473, 1.487, 1.711], [5.963, 7.407, 9.312], [4.011, 8.11, 4.531], [0.108, 7.99, 10.358], [1.535, 6.37, 0.226], [2.934, 0.689, 10.229], [5.436, 6.855, 2.566], [9.919, 4.132, 4.724], [1.726, 4.307, 5.142], [7.579, 2.239, 11.104], [9.458, 9.248, 10.921], [1.043, 2.246, 2.477], [10.463, 5.876, 11.355], [7.747, 1.581, 8.593], [8.206, 4.487, 0.2], [11.424, 0.416, 7.604], [4.142, 1.418, 5.094], [8.235, 0.738, 4.145], [7.208, 11.254, 10.537], [2.849, 10.669, 5.675], [0.9, 2.12, 11.049], [6.167, 6.392, 0.012], [3.282, 6.272, 6.279], [9.43, 10.162, 5.247], [10.206, 5.259, 7.196], [7.868, 2.578, 2.241], [1.646, 10.059, 8.013], [5.594, 2.499, 0.847], [10.61, 3.526, 1.218], [4.802, 10.347, 9.867], [5.701, 7.426, 6.392], [10.095, 10.941, 2.798], [0.263, 5.989, 2.971], [6.129, 8.948, 11.534], [3.467, 5.657, 3.758], [3.835, 11.49, 7.849], [1.443, 0.023, 0.944], [0.523, 11.157, 10.12], [5.134, 11.334, 0.633], [10.228, 3.364, 10.434], [9.222, 6.166, 2.512], [10.697, 0.853, 5.022], [11.101, 2.834, 6.689], [7.947, 8.005, 5.077], [4.355, 3.988, 5.558], [7.953, 6.552, 7.261], [1.581, 1.406, 5.816], [6.412, 2.713, 4.369], [3.955, 5.443, 0.93], [3.005, 7.63, 2.05], [6.945, 4.132, 8.687], [10.157, 7.844, 6.423], [8.476, 3.267, 6.71], [5.392, 1.344, 9.641], [10.356, 8.141, 3.847], [11.086, 7.887, 1.374], [9.557, 7.242, 8.98], [2.264, 0.172, 3.534], [3.687, 8.768, 7.158], [5.934, 0.752, 2.773], [10.228, 0.939, 0.284], [10.654, 9.63, 8.562]], "Si": [[7.133, 1.613, 3.393], [0.059, 7.004, 0.087], [3.026, 6.771, 0.662], [3.958, 7.11, 3.269], [3.134, 5.012, 5.228], [4.138, 7.638, 6.107], [9.641, 11.432, 4.238], [0.034, 1.347, 6.285], [5.174, 2.622, 5.487], [7.013, 1.238, 9.986], [0.287, 10.722, 8.536], [5.498, 5.753, 1.372], [2.741, 0.586, 5.022], [10.256, 8.584, 9.732], [5.425, 7.69, 10.771], [9.825, 4.425, 0.067], [9.468, 8.563, 5.113], [10.904, 2.332, 11.547], [5.893, 10.459, 11.069], [3.028, 10.228, 7.199], [7.262, 2.886, 7.724], [9.575, 6.727, 7.404], [2.003, 1.034, 2.2], [7.114, 3.184, 0.831], [9.919, 3.874, 6.334], [5.013, 1.146, 1.481], [7.088, 6.866, 5.865], [1.511, 0.63, 10.942], [10.594, 6.981, 2.732], [4.238, 0.241, 9.377]], "Y": [[8.074, 4.686, 3.49], [0.346, 3.973, 3.565], [7.441, 5.925, 9.579], [10.602, 10.48, 0.814]]}}, "structure_relaxed_by_dft": {"cubic_cell_side_angstrom": 11.53, "positions_angstrom": {"O": [[5.957, 2.387, 6.854], [3.816, 7.602, 11.045], [6.41, 4.512, 1.804], [6.986, 5.524, 5.001], [3.476, 1.47, 1.72], [5.961, 7.379, 9.287], [3.983, 8.105, 4.534], [0.1, 7.999, 10.326], [1.519, 6.365, 0.21], [2.937, 0.677, 10.231], [5.412, 6.849, 2.564], [9.916, 4.145, 4.71], [1.704, 4.293, 5.135], [7.576, 2.238, 11.08], [9.422, 9.237, 10.914], [1.042, 2.243, 2.452], [10.432, 5.881, 11.323], [7.752, 1.568, 8.565], [8.188, 4.483, 0.214], [11.407, 0.429, 7.599], [4.143, 1.406, 5.079], [8.232, 0.755, 4.168], [7.208, 11.23, 10.518], [2.837, 10.64, 5.671], [0.905, 2.121, 11.027], [6.137, 6.363, 0.01], [3.265, 6.257, 6.281], [9.42, 10.156, 5.254], [10.194, 5.252, 7.194], [7.869, 2.567, 2.237], [1.627, 10.033, 8.002], [5.591, 2.481, 0.845], [10.598, 3.533, 1.225], [4.805, 10.325, 9.843], [5.688, 7.402, 6.368], [10.083, 10.938, 2.809], [0.287, 5.999, 2.959], [6.132, 8.915, 11.511], [3.442, 5.655, 3.754], [3.814, 11.476, 7.84], [1.443, 0.016, 0.947], [0.515, 11.137, 10.106], [5.131, 11.297, 0.631], [10.207, 3.364, 10.422], [9.227, 6.153, 2.493], [10.699, 0.868, 5.015], [11.093, 2.843, 6.689], [7.94, 7.991, 5.068], [4.339, 3.981, 5.536], [7.944, 6.54, 7.248], [1.596, 1.41, 5.823], [6.395, 2.714, 4.349], [3.923, 5.427, 0.947], [2.982, 7.632, 2.044], [6.945, 4.11, 8.677], [10.151, 7.831, 6.408], [8.466, 3.262, 6.681], [5.394, 1.342, 9.621], [10.343, 8.141, 3.834], [11.067, 7.887, 1.361], [9.537, 7.24, 8.969], [2.248, 0.168, 3.537], [3.685, 8.75, 7.166], [5.946, 0.732, 2.765], [10.219, 0.94, 0.289], [10.606, 9.631, 8.542]], "Si": [[7.132, 1.609, 3.392], [0.049, 7.006, 0.07], [3.007, 6.762, 0.659], [3.932, 7.111, 3.266], [3.114, 5.002, 5.222], [4.123, 7.622, 6.106], [9.634, 11.428, 4.252], [0.047, 1.36, 6.283], [5.165, 2.62, 5.472], [7.016, 1.232, 9.962], [0.271, 10.709, 8.525], [5.473, 5.736, 1.378], [2.739, 0.578, 5.021], [10.217, 8.586, 9.715], [5.416, 7.666, 10.746], [9.806, 4.428, 0.074], [9.458, 8.557, 5.106], [10.893, 2.334, 0.004], [5.896, 10.428, 11.048], [3.015, 10.204, 7.198], [7.262, 2.874, 7.7], [9.566, 6.721, 7.396], [2.002, 1.024, 2.198], [7.106, 3.175, 0.831], [9.911, 3.877, 6.32], [5.014, 1.127, 1.48], [7.081, 6.848, 5.853], [1.506, 0.624, 10.928], [10.591, 6.984, 2.722], [4.235, 0.242, 9.365]], "Y": [[8.075, 4.678, 3.472], [0.355, 3.975, 3.532], [7.437, 5.9, 9.564], [10.566, 10.46, 0.831]]}}, "run_times": ["melt and quench on the learned potential PET-MAD-S 1.6 (with VASP's single points, to correct its pressure), 6 runs (98 to 101 atoms): 4,891 to 8,912 s each on 4 vCPUs (AMD EPYC).", "r²SCAN+rVV10 relaxation in VASP, 6 runs (98 to 101 atoms): 317 to 838 s each on 16 vCPUs (AMD EPYC, Intel Xeon).", "r²SCAN response to a field in VASP, 4 runs (98 to 101 atoms): 1,255 to 2,283 s each on 16 vCPUs (AMD EPYC).", "r²SCAN response to a field in VASP (again, by damped steps, as the Born charges had missed their sum rule), 4 runs (98 to 101 atoms): 1,708 to 3,358 s each on 16 vCPUs (AMD EPYC).", "r²SCAN+rVV10 force constants in VASP, 4 runs (98 to 101 atoms): 608 to 1,329 s each on 16 vCPUs (AMD EPYC).", "r²SCAN+rVV10 elastic constants in VASP, 6 runs (98 to 101 atoms): 637 to 2,090 s each on 16 vCPUs (AMD EPYC, Intel Xeon).", "HSE06 levels in VASP, 4 runs (98 to 101 atoms): 142 to 185 s each on 16 vCPUs (AMD EPYC, Intel Xeon).", "r²SCAN optical spectrum in VASP, 4 runs (98 to 101 atoms): 432 to 816 s each on 16 vCPUs (AMD EPYC)."]}